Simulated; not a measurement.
{"formula": "BiMnO3", "space_group": "C2/c", "property": "the optical frequencies, with the atoms that move in each", "method": {"name": "lattice dynamics at Γ, starting from the crystal as relaxed in AM05", "program": "VASP 6.6.1", "run_in": "AM05", "as_run": ["VASP calculated the vibrations at Γ from displacements in AM05, for the relaxed crystal, in its magnetic order."], "in_general": "The harmonic frequencies at the zone centre of the primitive cell are calculated in the ground state's own method and magnetic order, for a metal or an insulator. They leave out the longitudinal shift, anharmonicity and the rest of the zone, so they can't show that a crystal is stable. Against 15 or more crystals' measurements, r²SCAN's and HSE06's highest frequency was typically 2 or 3% off, more if soft. Our DFT code gives the force constants, or VASP the forces on displaced atoms, from which our own scripts take them. The scripts impose the crystal's symmetry and the acoustic sum rule, and find the modes.", "caveats": ["The ground state's runs didn't search the filling of the open d or f shell, so a state of lower energy, perhaps with a gap, may have been missed."]}, "notes": ["VASP calculated the vibrations at Γ from displacements in AM05, for the relaxed crystal, in its magnetic order."], "values": {"lowest_optical_vibration_at_Γ_in_cm⁻¹": 42, "highest_vibration_at_Γ_without_the_longitudinal_shift_in_cm⁻¹": 522}, "structure": {"cell": {"a": 9.506, "b": 5.53, "c": 9.645, "beta": 108.91}, "sites": [["Bi", "8f", 0.1338, 0.2115, 0.629], ["Mn", "4c", 0.25, 0.25, 0], ["Mn", "4e", 0, 0.2367, 0.25], ["O", "8f", 0.0891, 0.1947, 0.0869], ["O", "8f", 0.1523, 0.4652, 0.3696], ["O", "8f", 0.1462, 0.0304, 0.8432]], "relaxed_in": "AM05", "starting_structure": "a calculated one from the Materials Project"}, "notes_on_the_results": {"notes": ["Optical vibrations at Γ in cm⁻¹, each with the element that has the largest share of its kinetic energy: 42 (78% Bi), 52 (75% Bi), 62 (80% Bi), 63 (87% Bi), 72 (54% Bi), 74 (54% O), 83 (80% Bi), 85 (58% Bi), 90 (95% Bi), 92 (94% Bi), 94 (94% Bi), 115 (71% O), 135 (40% Bi), 170 (56% O), 180 (52% O), 186 (80% O), 211 (46% O), 213 (54% O), 214 (58% O), 240 (51% Mn), 243 (88% O), 245 (96% O), 251 (82% O), 255 (62% O), 260 (54% Mn), 268 (82% O), 274 (76% O), 280 (58% Mn), 288 (61% Mn), 296 (64% Mn), 301 (50% Mn), 317 (74% Mn), 319 (67% O), 325 (68% O), 325 (60% O), 327 (85% O), 331 (98% O), 336 (91% O), 337 (54% O), 339 (53% O), 353 (93% O), 358 (90% O), 371 (88% O), 373 (87% O), 392 (89% O), 403 (83% O), 410 (100% O), 413 (98% O), 427 (85% O), 442 (96% O), 457 (99% O), 481 (96% O), 482 (95% O), 489 (95% O), 494 (97% O), 508 (92% O), 522 (90% O).", "Each element's frequency in cm⁻¹, if one of its atoms moved in every primitive cell, all in step, with the other atoms held, as a root mean square over sites and directions: Bi 106, Mn 279 and O 347. The root mean square of all the frequencies at Γ, with the three acoustic ones as zero, is 300 cm⁻¹."]}, "run_times": {"this_calculation": ["VASP, AM05 single point (80 atoms, 48 k-points, spin-polarised): 3.0 h on 32 vCPUs (AMD EPYC).", "VASP, AM05 forces in one displaced cell for Γ phonons, 30 runs (20 atoms, 405 k-points, spin-polarised): 53 min to 1.8 h each on 16 vCPUs, summing to 41 h.", "Together these used 755 vCPU-hours."]}}